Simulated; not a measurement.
{"formula": "C14H12Br2S3", "space_group": "P2_12_12", "property": "refractive index and optical absorption", "method": {"name": "r²SCAN+rVV10 by independent particles, moved to HSE06's gap, without excitons, local fields, phonons or spin–orbit coupling", "program": "dft", "known_error": "In our tests on three crystals of molecules or rare-gas atoms the refractive index was 6 to 9% too high, partly because their relaxed cells are denser than the measured ones."}, "notes": ["Local fields, which are strong in a molecule or a molecular ion, would lower the index most along its bonds, and can halve the birefringence.", "The onsets rest on HSE06's gap, which is too narrow in such crystals, and leave out excitons, which lower a real edge and so take back much of that error, or reverse it. In our two tests, that gap lay 0.3 and 0.4 eV above the measured edge of absorption.", "Coordinates of k are in the reciprocal axes of the conventional cell.", "The remaining notes are on the crystal's structure and ground state.", "In a crystal of molecules, the gap in r²SCAN+rVV10 was typically 35 to 45% narrower than by G₀W₀ in our tests."], "values": {"refractive_index_at_long_wavelengths": 1.87, "electronic_permittivity": 3.49, "refractive_index_at_589_nm": 1.92, "refractive_index_at_589_nm_by_polarisation": {"along a": 1.92, "along b": 2.02, "along c": 1.81}, "birefringence_at_long_wavelengths": 0.192, "birefringence_at_589_nm": 0.215, "abbe_number": 23, "onset_of_direct_absorption_at_1_per_μm_eV": 4.52, "onset_above_band_gap_eV": 0.01, "onset_of_direct_absorption_at_10_per_μm_eV": 4.77, "direct_absorption_at_589_nm_per_μm": 0, "efficiency_of_an_ideal_solar_cell_0.5_μm_thick_by_direct_absorption_percent": 0.0}, "structure": {"cell": {"a": 12.563, "b": 13.028, "c": 4.665}, "sites": [["C", "4c", 0.0854, 0.1635, 0.1629], ["C", "4c", 0.1691, 0.1843, 0.9457], ["C", "4c", 0.1725, 0.7138, 0.4715], ["C", "4c", 0.1772, 0.2758, 0.7916], ["C", "4c", 0.1779, 0.6217, 0.3218], ["C", "4c", 0.2438, 0.1077, 0.8843], ["C", "4c", 0.245, 0.7918, 0.4143], ["H", "4c", 0.0621, 0.2319, 0.2826], ["H", "4c", 0.1115, 0.1047, 0.314], ["H", "4c", 0.1123, 0.7258, 0.6342], ["H", "4c", 0.1212, 0.561, 0.3659], ["H", "4c", 0.2406, 0.8642, 0.5284], ["H", "4c", 0.24, 0.0366, 1.005], ["S", "2a", 0, 0, 0.749], ["S", "4c", 0.0417, 0.8802, 0.0077], ["Br", "4c", 0.0778, 0.3839, 0.8621]], "relaxed_in": "r²SCAN+rVV10", "starting_structure": "a measured one from the Crystallography Open Database"}, "ground_state": {"method": "r²SCAN+rVV10", "program": "dft", "energy_above_hull_meV_per_atom": 143, "magnetic_order": "none"}, "notes_on_the_results": {"notes": ["Every transition is moved up by 0.86 eV, which makes the least direct gap 4.52 eV, as in HSE06. That is also its band gap, to within 0.02 eV.", "The transition across r²SCAN+rVV10's least direct gap, at the zone-boundary point k = (0.5, 0.5, 0), is weak: its Kane energy 2|p|²/m is 0.13 eV, as a mean over polarisations (0.00 along a, 0.00 along b and 0.40 along c). Several states lie at each end, and the Kane energy is summed over those at one end. The first transition at that point whose mean Kane energy is 1 eV or more lies 0.16 eV higher.", "The polarisations' onsets lie close together: their spread, from where one reaches 1 per μm to where all do, is 0.07 eV.", "Up to 12 eV, the mean ε₂, smoothed by 0.1 eV, has peaks of 6.0 at 5.7 eV, 3.3 at 8.0 eV and 3.5 at 9.9 eV."]}, "run_times": {"this_property": ["HSE06 single point with band energies (62 atoms, 6 k-points, bands at 8 k-points): 74 s on 16 vCPUs (Intel Xeon).", "r²SCAN+rVV10 single point with independent-particle optics (62 atoms, 24 k-points, 12-point k-mesh for the optics, 270 bands, k·p interpolation between the k-points): 77 s on 16 vCPUs (Intel Xeon).", "r²SCAN+rVV10 single point with independent-particle optics (62 atoms, 24 k-points, 1 k-point for the optics, 101 empty bands): 61 s on 16 vCPUs (Intel Xeon).", "Together these used 57 vCPU-minutes."]}}